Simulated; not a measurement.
{"formula": "Sr4O(SeO3)Se2", "space_group": "Pm", "property": "band gap under pressure", "method": {"name": "r²SCAN, from cells of slightly less and more volume with the shape and atoms relaxed, at 0 K", "program": "dft", "known_error": "In our tests of r²SCAN on nine mostly stiff crystals without moments, the gap's dE/d ln V was on average 1.0 eV from the measured one and its dE/dP 7 meV per GPa, though a soft crystal's error per GPa can be many times that."}, "notes": ["The remaining notes are on the crystal's structure and ground state.", "The gap in r²SCAN is typically 20 to 30% too narrow, by our tests."], "structure": {"cell": {"a": 4.202, "b": 9.215, "c": 6.625, "beta": 108.35}, "sites": [["Sr", "1a", 0, 0, 0], ["Sr", "1b", 0.0506, 0.5, 0.0975], ["Sr", "2c", 0.7482, 0.2758, 0.4988], ["O", "1a", 0.8819, 0, 0.5886], ["O", "1b", 0.6701, 0.5, 0.332], ["O", "2c", 0.1809, 0.1422, 0.3557], ["Se", "1a", 0.2561, 0, 0.5379], ["Se", "2c", 0.4516, 0.2586, 0.8931]], "relaxed_in": "r²SCAN", "starting_structure": "a calculated one from the Alexandria database"}, "values": {"gap_slope_with_pressure_meV_per_GPa": 32.0, "gap_slope_with_log_volume_eV": -1.61, "least_direct_gap_slope_with_log_volume_eV": -1.78, "hydrostatic_bulk_modulus_GPa": 50.3}, "ground_state": {"method": "r²SCAN", "program": "dft", "energy_above_hull_meV_per_atom": 116, "band_gap_eV": 2.87, "magnetic_order": "none"}, "notes_on_the_results": {"notes": ["With 2% less and more volume (steps of 0.02 in ln V), and the shape and atoms relaxed, the pressure changes by +1.05 and −0.96 GPa, which is a bulk modulus of 50.3 GPa. Each 1% of volume changes a by 0.29%, b by 0.21% and c by 0.44%, and the angles too.", "The r²SCAN gap changes by +29 meV when squeezed and by −36 meV when stretched, so dE/d ln V is −1.61 eV and dE/dP is 32.0 meV per GPa.", "The least direct gap changes by +32 meV when squeezed and by −39 meV when stretched, so its dE/d ln V is −1.78 eV and its dE/dP is 35.4 meV per GPa."]}, "run_times": {"this_property": ["r²SCAN relaxation in a fixed cell, 7 runs (11 atoms, 162 k-points): from 14 s (1 step) to 70 s (7 steps) on 16 vCPUs (Intel Xeon), summing to 4.9 min.", "r²SCAN single point with band energies, 3 runs (11 atoms, 40 k-points): from 24 s (bands at 51 k-points) to 31 s (bands at 64 k-points) on 4 vCPUs (Intel Xeon), summing to 82 s.", "Together these used 84 vCPU-minutes."]}}